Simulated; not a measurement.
{"formula": "TaB2", "space_group": "P6/mmm", "property": "the elastic constants, and the bulk, shear and Young's moduli, in a hybrid", "method": {"name": "small strains in a hybrid, starting from the crystal as relaxed in HSEsol", "program": "dft", "run_in": "HSEsol", "as_run": ["The DFT code strained the relaxed crystal in HSEsol. Its stresses are corrected for a coarse k-mesh by runs of r²SCAN. r²SCAN has next to no gap there, so that correction is rough."], "in_general": "The crystal is strained slightly along each independent direction, in the hybrid that relaxed it and its own magnetic order. Each cell's atoms are relaxed on a coarse k-mesh, and r²SCAN's change of stress on a fine one corrects for that, except in a magnetic or correlated insulator, or where a strain nearly closes r²SCAN's gap. The moduli are Hill's means at 0 K. The DFT code relaxes the crystal and each strained cell's atoms, and gives the stresses. Our own scripts combine them and fit the constants."}, "caution": "Some of these results are doubtful; see the notes after them.", "structure": {"cell": {"a": 3.081, "c": 3.263}, "sites": [["Ta", "1a", 0, 0, 0], ["B", "2d", "1/3", "2/3", 0.5]], "relaxed_in": "HSEsol", "starting_structure": "a measured one from the Crystallography Open Database"}, "values": {"bulk_modulus_in_GPa": 336, "shear_modulus_in_GPa": 230, "Young's_modulus_in_GPa": 561}, "notes_on_the_results": {"notes": ["The DFT code strained the relaxed crystal in HSEsol. Its stresses are corrected for a coarse k-mesh by runs of r²SCAN. r²SCAN has next to no gap there, so that correction is rough.", "Elastic constants in GPa (atoms relaxed under strains of about 2%, x along a and y in the plane of a and b): C₁₁ = 668, C₁₂ = 146, C₁₃ = 222, C₃₃ = 517, C₄₄ = 243.", "A polycrystal, by Hill's mean: bulk modulus 336 GPa, shear modulus 230 GPa, Young's modulus 561 GPa, Poisson's ratio 0.22.", "With 1,331 k-points on the coarse mesh in place of 1,000, the bulk and shear moduli are 336 and 230 GPa, and single strains' stiffnesses move by up to 1%.", "Held at the hybrid's lattice and not its own, and with its atoms relaxed, r²SCAN gives a bulk modulus of 342 GPa and a shear modulus of 223 GPa."], "on_the_method": {"caveats": ["With 1,331 k-points on the coarse mesh in place of 1,000, the bulk and shear moduli are 336 and 230 GPa, and single strains' stiffnesses move by up to 1%."]}}, "run_times": {"this_calculation": ["r²SCAN relaxation in a fixed cell for the elastic constants, 5 runs (3 atoms, 13,248 k-points): from 3 s (1 step) to 25 s (3 steps) on 16 vCPUs, summing to 50 s.", "HSEsol relaxation in a fixed cell for the elastic constants, 4 runs (3 atoms, 10×10×10 k-mesh): from 11 s (1 step) to 75 s (3 steps) on 16 vCPUs, summing to 2.9 min.", "r²SCAN single point for the elastic constants, 10 runs (3 atoms): from 1 s (10×10×10 k-mesh) to 4 s (13,248 k-points) on 4 vCPUs, summing to 24 s.", "r²SCAN single point for the elastic constants, 2 runs (3 atoms, 13,248 k-points): 4 to 7 s each on 16 vCPUs (AMD EPYC).", "HSEsol single point for the elastic constants, 4 runs (3 atoms, 11×11×11 k-mesh): 21 to 56 s each on 16 vCPUs, summing to 2.5 min.", "Together these used 1.7 vCPU-hours."]}}